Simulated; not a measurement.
{"formula": "Ba8Sb3AsI4", "space_group": "R-3m", "property": "Mössbauer parameters", "of": {"nucleus": "121Sb"}, "method": {"name": "r²SCAN+rVV10", "program": "dft", "known_error": "In our tests its isomer shifts missed 16 measured ones by 0.5 mm/s on average, and its quadrupole couplings missed 83 measured ones of various elements, three of them Sb's, by 10% in the median."}, "notes": ["The parameters are for atoms at rest. Velocities are for the γ ray of 37.13 keV. The coupling is eQVzz, for the ground level's tabulated quadrupole moment Q of −543 mb (Stone, IAEA, INDC(NDS)-0833, 2021).", "The isomer shift is against InSb, from the density at the nucleus by a straight line that is fitted to the measured shifts of 16 sites. In our tests that line put InSb itself at +0.47 mm/s, and not at zero. How well it ranks similar crystals hasn't been tested.", "Spin–orbit coupling is left out, which can move the gradients at and beside Sb and I. In our tests it moved some heavy elements' by next to nothing, and Bi's in Bi₂Se₃ by over half.", "The remaining notes are on the crystal's structure and ground state.", "Without spin–orbit coupling, a narrow gap in r²SCAN+rVV10 of a compound of Sb, Te, Hg or Tl can be too wide as well as too narrow.", "With spin–orbit coupling a gap in r²SCAN+rVV10 is usually too narrow, so it needn't be nearer the real one than the gap without."], "structure": {"cell": {"a": 9.982, "c": 24.613}, "sites": [["Ba", "6c", 0, 0, 0.2397], ["Ba", "18h", 0.162, 0.838, 0.5713], ["Sb", "9d", 0.5, 0, 0.5], ["As", "3b", 0, 0, 0.5], ["I", "3a", 0, 0, 0], ["I", "9e", 0.5, 0, 0]], "relaxed_in": "r²SCAN+rVV10", "starting_structure": "a calculated one from the Alexandria database"}, "values": {"sites": {"Sb": {"isomer_shift_mm_per_s": 1.17, "quadrupole_coupling_mm_per_s": -2.07, "Vzz_1e21_V_per_m2": 4.72, "asymmetry": 0.34, "Vzz_axis": "along c"}}}, "ground_state": {"method": "r²SCAN+rVV10", "program": "dft", "energy_above_hull_meV_per_atom": 5, "magnetic_order": "none"}, "notes_on_the_results": {"notes": ["By Löwdin's projections, Sb's valence shell holds 1.52 s and 4.06 p electrons, of which the p orbital along the axis of Vzz holds 1.36 electrons, and the two across it 1.35 each on average. These counts move charge from anions to cations, so they compare only between sites with like neighbours, and to about 0.03 electron. In our tests an imbalance of under 0.2 electron followed the gradient poorly. In a few test crystals an s electron was worth about −19 mm/s of shift, and a p electron +1."]}, "run_times": {"this_property": ["r²SCAN+rVV10 single point with electric field gradients (16 atoms, 4×4×4 k-mesh): 51 s on 4 vCPUs (Intel Xeon).", "r²SCAN+rVV10 single point (16 atoms, 4×4×4 k-mesh): 68 s on 4 vCPUs (Intel Xeon).", "Together these used 7.9 vCPU-minutes."]}}